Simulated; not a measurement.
{"formula": "CaMg14CrO16", "space_group": "Pmmm", "property": "effective masses", "method": {"name": "r²SCAN+U without spin–orbit coupling or phonons, as the bare bands' conductivity masses, averaged over each edge's carriers at 300 K", "program": "The DFT code and BoltzTraP2 26.3.1"}, "notes": ["A carrier's mass is the harmonic mean over directions.", "The distance to the next band is the least at one k-point, among the states within 0.1 eV of the edge.", "A density-of-states mass is that of one band with both spins which would hold as many carriers.", "The moments are held in their order, which a real crystal may have lost at 300 K. Another order, even of nearly the same energy, can halve or double a heavy mass.", "Values are capped at 50 mₑ. A heavier mass is only rough, and the interpolation's noise can make it far too light.", "The calculated cell is nearly 16 copies of a smaller one. That folds the bands, so the next band can be the same one, brought from another wavevector.", "These masses can depend strongly on the U, and with the same U two codes differed by a quarter in one of our tests. Real carriers in such a crystal may hop as small polarons, which are left out.", "The remaining notes are on the crystal's structure and ground state.", "In our tests on oxides, the gap in r²SCAN with a U missed measured ones by 0.5 eV on average, and was about as often too wide as too narrow.", "r²SCAN+U can choose the wrong magnetic order, or give one to a crystal that really has none."], "caution": "Some of these results are doubtful; see the notes after them.", "values": {"electron_mass_mₑ": 0.66, "electron_masses_by_direction_mₑ": {"along a": 0.46, "along c": 0.68, "along b": 1.1}, "electron_density_of_states_mass_mₑ": 0.4, "effective_density_of_conduction_states_at_300_K_per_cm3": 6.3e+18, "distance_to_the_next_conduction_band_of_its_spin_eV": 0.54, "distance_to_the_conduction_bottom_of_the_other_spin_eV": 0.33, "hole_mass_mₑ": 6.5, "hole_masses_by_direction_mₑ": {"along a": 2.2, "along c": "over 50", "along b": "over 50"}, "hole_density_of_states_mass_mₑ": 5.1, "effective_density_of_valence_states_at_300_K_per_cm3": 2.9e+20, "distance_to_the_next_valence_band_of_its_spin_eV": 1.37, "distance_to_the_valence_top_of_the_other_spin_eV": "over 3"}, "structure": {"cell": {"a": 4.276, "b": 8.463, "c": 8.597}, "sites": [["Ca", "1a", 0, 0, 0], ["Mg", "1c", 0, 0, 0.5], ["Mg", "1g", 0, 0.5, 0.5], ["Mg", "2o", 0.5, 0.2553, 0], ["Mg", "2p", 0.5, 0.2507, 0.5], ["Mg", "2s", 0.5, 0, 0.2564], ["Mg", "2t", 0.5, 0.5, 0.2537], ["Mg", "4u", 0, 0.2538, 0.256], ["Cr", "1e", 0, 0.5, 0], ["O", "1b", 0.5, 0, 0], ["O", "1d", 0.5, 0, 0.5], ["O", "1f", 0.5, 0.5, 0], ["O", "1h", 0.5, 0.5, 0.5], ["O", "2m", 0, 0.2631, 0], ["O", "2n", 0, 0.2497, 0.5], ["O", "2q", 0, 0, 0.2632], ["O", "2r", 0, 0.5, 0.2652], ["O", "4v", 0.5, 0.2501, 0.2494]], "relaxed_in": "r²SCAN+U (U = 1 eV on Cr)", "starting_structure": "a calculated one from the Materials Project"}, "ground_state": {"method": "r²SCAN+U", "program": "dft", "energy_above_hull_meV_per_atom": 70, "magnetic_order": "ferromagnetic", "kind_of_order_is_decided_in_this_method": false}, "notes_on_the_results": {"notes": ["Holes: 2.24 mₑ along a, 79 along c and 190 along b, with a harmonic mean of 6.46. Their density-of-states mass, that of one band with both spins which would hold as many carriers as all their valleys do, is 5.13 mₑ. At the edge's own wavevector, the next band of its spin lies 1.39 eV lower. Among the states within 0.1 eV of the edge, that vertical distance falls to about 1.37 eV. The other spin's edge lies about 4.04 eV lower.", "The gap of these bands, 0.87 eV, is well under HSE06's, 2.06, but HSE06 can overstate the gaps of such compounds, so either may be the nearer.", "The remaining notes are on the crystal's structure and ground state.", "The lowest calculated mixture of competing phases rests on the fitted energy of Cr, with which that metal's compounds are usually off by 0.1 eV for each of its atoms, and seldom by over 0.3. Alloys and other metal-rich compounds of Cr are left out in r²SCAN+U, and one of them might lower the mixture.", "The magnetic order is undecided, since the lowest states are too close to rank with confidence.", "The gap depends on the order: in r²SCAN+U and on the same k-points, another state, with opposed spins and no net moment, has a gap that is 0.12 eV wider."], "on_the_method": {"known_error": "We have no test on magnets or on bands as narrow as its holes', whose masses depend strongly on the functional and the U, and whose real carriers often hop as small polarons."}}, "run_times": {"this_property": ["r²SCAN+U single point with band energies, 5 runs (32 atoms, 160 k-points, spin-polarised): from 28 s (bands at 39 k-points) to 83 s (bands at 320 k-points) on 16 vCPUs, summing to 4.7 min.", "BoltzTraP2, band interpolation and Boltzmann transport (32 atoms, 3 bands, 271 irreducible k-points): 2 s on 4 vCPUs (AMD EPYC).", "Together these used 75 vCPU-minutes."]}}